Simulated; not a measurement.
{"formula": "InGeO3", "space_group": "P-31m", "property": "point defect", "of": {"defect": "N on O's site"}, "method": {"name": "HSE06 supercell at one k-point, with the atoms held where r²SCAN left them after a search in PBEsol, and corrected for its size", "program": "VASP 6.6.1, with our DFT code for the band gap and the permittivities, and pydefect 0.10.1 for the correction"}, "notes": ["Charges from +1 to −1 were calculated, in a supercell of 80 atoms whose images lie 10.6 Å apart. There, at one mean-value k-point, away from Γ, VASP relaxed eight defect structures with PBEsol, and then, with r²SCAN, the best at each charge that the defect held. A relaxation stops, often at its first step in the second functional, once it is predicted to gain under 4 meV more in the first or 8 meV in the second, and that gain is counted. One that runs out of steps may have up to 50 meV left. The size correction (after Kumagai and Oba) uses a static permittivity of 7.9 to 10.6 by axis.", "Only the nearest neighbours are listed, so longer bonds may be left out.", "The remaining notes are on the crystal's structure and ground state.", "The gap of an oxide of Zn, Cd, In or tetravalent Sn in r²SCAN is often half the real one."], "caution": "Some of these results are doubtful; see the notes after them.", "structure": {"cell": {"a": 5.316, "c": 5.959}, "sites": [["In", "2c", "1/3", "2/3", 0], ["Ge", "2e", 0, 0, 0.2967], ["O", "6k", 0.317, 0, 0.1973]], "relaxed_in": "r²SCAN", "starting_structure": "a calculated one from the Alexandria database"}, "values": {"host_band_gap_eV": 2.74, "stable_charges": [0, -1], "transition_levels": [{"charges": "0/-1", "above_valence_band_eV": 1.78, "below_conduction_band_eV": 0.96}]}, "ground_state": {"method": "r²SCAN", "program": "our DFT code", "energy_above_hull_meV_per_atom": 82, "magnetic_order": "none"}, "notes_on_the_results": {"notes": ["VASP then ran HSE06 on three of the defect's structures and on the perfect cell, with the atoms held. Those are the states that were stable in r²SCAN or might become so, and the hybrid hasn't tested any other charge. The valence-band top is the perfect cell's highest level, moved by r²SCAN's step from its k-point to the true top, and the gap of 2.7 eV is HSE06's by our DFT code.", "As the Fermi level rises through the gap, the defect's charge goes from 0 to −1. (0/−1) lies 1.78 eV above the valence-band top and 0.96 eV below the conduction-band bottom. No positive state was found to be stable in the gap.", "Counting from the valence-band top, the study from r²SCAN's energies, in the same gap, has (0/−1) at 1.74 eV.", "At a charge of −1, it has 1 Ge at 1.79 Å and 2 In at 2.09 Å, where O had 1 Ge at 1.79 Å and 2 In at 2.16 Å. At a charge of 0, with one unpaired electron and 81% of the atoms' spin on one N, it has 1 Ge at 1.85 Å and 2 In at 2.17 Å, where O had 1 Ge at 1.79 Å and 2 In at 2.16 Å.", "HSE06 often makes so wide a gap too narrow, by a few tenths of an eV or, in the widest, by over 2 eV, so levels may lie further from one edge or both than is given, and one just inside the true gap may be missed."], "on_the_method": {"known_error": "Only two deep acceptors' levels were checked, which were 0.06 and 0.13 eV deeper than measured."}}, "run_times": {"this_property": ["Our DFT code, r²SCAN single point (10 atoms, 81 k-points): 6 s on 4 vCPUs (AMD EPYC).", "Our DFT code, HSE06 single point with band energies (10 atoms, 81 k-points, bands at 2 k-points): 32 s on 16 vCPUs (AMD EPYC).", "Our DFT code, r²SCAN single point with band energies (10 atoms, 180 k-points, bands at 4 k-points): 7 s on 4 vCPUs (AMD EPYC).", "Our DFT code, r²SCAN DFPT Γ-point phonons, permittivity and Born charges with their ground state (10 atoms, 5×5×5 k-mesh, further k-points of its own for the field's response): 1.7 min on 4 vCPUs (Intel Xeon 6975P-C).", "pydefect, finite-size charge corrections, 10 runs: 2 to 3 s each on 4 vCPUs (AMD EPYC), summing to 24 s.", "Its runs, timed or not, include those on the perfect crystal, and the semilocal search for the defect's structures."]}}